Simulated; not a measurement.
{"formula": "LaTeI", "space_group": "Pmmn", "property": "relaxed structure and formation energy", "method": {"name": "r²SCAN+rVV10", "program": "our DFT code", "known_error": "On layered crystals in our tests, it missed measured formation enthalpies by 0.08 eV per atom and volumes by 1.9% on average. Its competing phases and elements may have used any of our builds. Put on one zero, their energies agreed within 0.13 meV per atom in nine of ten, but about one magnetic run in fifty ended in another state."}, "notes": ["The values with spin–orbit coupling rest on a further run, with no atom moved. All the others leave it out. In our tests on six compounds, our DFT code and VASP differed by 0.01 eV per atom on average in the coupling's effect on the formation energy.", "The hull is built from a list of measured and predicted phases of these elements, in the same method. Most of those were relaxed by a learned potential and then loosely by DFT, which in a few left the potential's cell as it was.", "The gap in r²SCAN+rVV10 is typically 20 to 30% too narrow, by our tests.", "With spin–orbit coupling a gap in r²SCAN+rVV10 is usually too narrow, so it needn't be nearer the real one than the gap without."], "caution": "Some of these results are doubtful; see the notes after them.", "structure": {"origin_choice": 2, "cell": {"a": 4.657, "b": 6.341, "c": 8.743}, "sites": [["La", "2a", 0.25, 0.25, 0.1511], ["Te", "2b", 0.25, 0.75, 0.105], ["I", "2b", 0.25, 0.75, 0.6001]], "relaxed_in": "r²SCAN+rVV10", "before_relaxation": {"source": "a calculated one, made by putting other elements into a structure from the Materials Project or the Crystallography Open Database and relaxing it with the learned potential PET-OMat", "space_group": "Pmmn", "origin_choice": 2, "cell": {"a": 4.692, "b": 6.333, "c": 10.621}, "sites": [["La", "2a", 0.25, 0.25, 0.1284], ["Te", "2b", 0.25, 0.75, 0.0828], ["I", "2b", 0.25, 0.75, 0.6663]]}}, "values": {"formation_energy_eV_per_atom": -1.759, "energy_above_hull_meV_per_atom": 76, "cohesive_energy_eV_per_atom": 4.49, "band_gap_eV": 2.23, "gap_is_direct": false, "least_direct_gap_eV": 2.25, "density_g_per_cm3": 5.06, "volume_Å3_per_atom": 43.03, "magnetic_order": "none", "formation_energy_with_spin_orbit_eV_per_atom": -1.749, "band_gap_with_spin_orbit_eV": 2.01, "least_direct_gap_with_spin_orbit_eV": 2.03, "dimensions_of_bonding": 2, "is_polar": false, "nearest_neighbours_Å": {"La–I": 3.19, "La–Te": 3.2}, "neighbours": {"La": "2 I at 3.19 Å and 4 Te (2 at 3.20 and 2 at 3.23 Å) [LaI₂Te₄ octahedron, angles 85 to 95°]", "Te": "4 La (2 at 3.20 and 2 at 3.23 Å)", "I": "2 La at 3.19 Å (94° apart)"}, "lowest_mixture_of_other_formulas": [{"formula": "La2Te3", "space_group": "Pnma", "share_of_atoms": 0.556, "formation_energy_eV_per_atom": -1.885, "structure_is_by_analogy": true}, {"formula": "LaI3", "space_group": "Cmcm", "share_of_atoms": 0.444, "formation_energy_eV_per_atom": -1.773, "structure_is_from": "the Materials Project"}], "energy_above_that_mixture_meV_per_atom": 76}, "notes_on_the_results": {"notes": ["DFT reaches this structure both by itself and after a learned potential has taken the relaxation's first steps. No distortion of lower symmetry was looked for, except any that an order of spins or orbitals brings, so the crystal may be unstable against one.", "The crystal's relaxation moved far from the starting structure.", "Through its 4 Te and 2 I, La shares edges with 6 La, and corners with 2 La (La–Te–La 166°).", "The strongest bonds, judged by their lengths, form layers, and the shortest contact between those is I–I at 4.31 Å.", "The formation energy is relative to double hcp La, trigonal Te and solid I₂.", "Another structure of this formula, one built by analogy with a form of LaTeCl, in space group Pnma, lies 20 meV per atom above the crystal.", "No moments survive from a start with parallel spins.", "The band gap is indirect, from the zone-boundary point k = (0, 0, 0.5) to a point near k = (0.42, 0.08, 0). The least direct gap lies at Γ. Here k is in the reciprocal axes of the conventional cell."]}, "run_times": {"relaxation_and_ground_state": ["The learned potential PET-MAD, first guess at the structure, which DFT may not use (6 atoms): 10 s on 4 vCPUs (Intel Xeon).", "Our DFT code, r²SCAN+rVV10 single point, 3 runs (6 atoms): from 5 s (45 k-points) to 16 s (36 k-points, spin-polarised) on 4 vCPUs (Intel Xeon 6975P-C), summing to 36 s.", "Our DFT code, r²SCAN+rVV10 relaxation, 4 runs (6 atoms): from 14 s (36 k-points, 6 steps) to 47 s (24 k-points, 6 steps) on 4 vCPUs, summing to 1.7 min.", "Our DFT code, r²SCAN+rVV10 single point with band energies, 3 runs (6 atoms, 36 k-points): from 6 s (bands at 10 k-points) to 15 s (bands at 79 k-points) on 4 vCPUs (Intel Xeon 6975P-C), summing to 31 s.", "Our DFT code, r²SCAN+rVV10+SOC single point with band energies, 2 runs (6 atoms, 45 k-points): 17 s (with a search for the band edges over many further k-points) and 95 s (bands at 14 k-points) on 4 vCPUs (AMD EPYC).", "Together these used 19 vCPU-minutes."]}}